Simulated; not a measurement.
{"formula": "AlV2F9", "space_group": "P-3m1", "property": "magnetic ordering temperature, exchange couplings and magnons", "method": {"name": "r²SCAN+U (U = 1 eV on V) fit to collinear orders' energies, with a classical Monte Carlo", "program": "The DFT code and UppASD 6.0.2", "known_error": "On oxides and fluorides with a U it was mostly too low, and came within a quarter of the measured ordering temperature for 7 of 9 in our first test but only 1 of 11 in a second, where it gave 0.1 to 2 times the measured one, and it was far too high for a ferromagnetic iodide."}, "notes": ["These values belong to the calculated collinear order, which may well not be the real one, and another order would have others.", "The couplings are from the energies of collinear orders, with the relaxed crystal held. 13 runs were made, in cells of up to 24 atoms. The k-meshes have 36 to 72 points.", "The model leaves out anisotropy, which can hold a collinear order against a small gain.", "The Curie–Weiss temperature is much rougher than an ordering temperature, and can have the wrong sign where couplings compete.", "A coupling's neighbours are the number of such pairs that an atom of its first site has, on average.", "With the same couplings, quantum spins S would have mean-field and Curie–Weiss temperatures (S + 1)/S times as large as these classical ones.", "With a U the couplings and magnons may still be too strong. Classical spins order too low, which can hide that in the temperature.", "The remaining notes are on the crystal's structure and ground state.", "In our tests on five chlorides and bromides, the gap in r²SCAN with a U was up to 1.5 eV too narrow. We have tested no fluoride, whose gap may be several eV too narrow.", "r²SCAN+U can choose the wrong magnetic order, or give one to a crystal that really has none."], "caution": "Some of these results are doubtful; see the notes after them.", "structure": {"cell": {"a": 5.348, "c": 6.552}, "sites": [["Al", "1a", 0, 0, 0], ["V", "2d", "1/3", "2/3", 0.3238], ["F", "3f", 0.5, 0, 0.5], ["F", "6i", 0.1597, 0.8403, 0.1575]], "relaxed_in": "r²SCAN+U (U = 1 eV on V)", "starting_structure": "a calculated one, made by putting other elements into a structure from the Materials Project or the Crystallography Open Database and relaxing it with the learned potential PET-OMat"}, "values": {"neel_temperature_K": null, "mean_field_temperature_K": null, "curie_weiss_temperature_K": -62, "model_keeps_the_order": false, "magnon_bandwidth_meV": null, "mean_spins_with_what_they_induce_μB": {"V": 2.0}, "chief_couplings": [{"pair": "V–V", "distance_Å": 3.86, "neighbours": 3, "spins": "opposed", "J_meV": -5.26}, {"pair": "V–V", "distance_Å": 5.25, "neighbours": 3, "spins": "opposed", "J_meV": 0.05}, {"pair": "V–V", "distance_Å": 5.35, "neighbours": 6, "spins": "parallel", "J_meV": -0.05}, {"pair": "V–V", "distance_Å": 6.59, "neighbours": 3, "spins": "opposed", "J_meV": 0.0}]}, "ground_state": {"method": "r²SCAN+U", "program": "dft", "energy_above_hull_meV_per_atom": 24, "magnetic_order": "antiferromagnetic", "kind_of_order_is_decided_in_this_method": false}, "notes_on_the_results": {"notes": ["They are fitted to E = −Σ J e·e over pairs of unit vectors, so a positive J favours parallel spins. There are 6 couplings, out to 7.5 Å, which take in those of longer bonds. Of the couplings, 2 are too small to tell from none, and taken as none. The fit misses the energies by 0.00 meV per spin, where those energies span 16 meV per spin.", "All of one atom's couplings add up to: V +15.3 meV. In such a sum each counts as positive where it favours this order. In the model, parallel spins lie 16 meV per spin above this order, with the structure held.", "Cooled in UppASD, the model ends in another collinear order, 0.14 meV per spin below this order. That gain is 1.8% of the cooled state's energy. In that state the V–V pairs at 5.25 Å that are opposed in this order have a mean cosine of +1.00.", "In a classical Monte Carlo (UppASD) the cooled state orders at 27 K, against 60 K in mean field. Since that state isn't the collinear order that was calculated, neither of its temperatures is given as a value.", "The remaining notes are on the crystal's structure and ground state.", "The magnetic order is undecided, since a last start reached a state below the one that is given, and no other orders were tried there.", "Relaxed from bonds that are long and short in turn from ion to ion, which the starting structure's symmetry forbids, the crystal reaches a state with parallel spins that lies 7.2 meV per V below the state that is given, with a gap of about 1.5 eV. That shifts atoms by up to 0.10 Å, and the gain includes any tilts or other moves that come with it. So it would distort, and the values are the undistorted crystal's."]}, "run_times": {"this_property": ["r²SCAN+U single point, 6 runs (spin-polarised): from 19 s (12 atoms, 72 k-points) to 34 s (24 atoms, 36 k-points) on 4 vCPUs (AMD EPYC), summing to 2.4 min.", "r²SCAN+U single point, 7 runs (24 atoms, 36 k-points, spin-polarised): 9 to 21 s each on 16 vCPUs (AMD EPYC), summing to 84 s.", "UppASD, classical Heisenberg Monte Carlo temperature scan with the model's ground state (2 spins and 15 couplings per cell, supercells of some thousands of spins): 29 s on 16 vCPUs (AMD EPYC).", "Together these used 40 vCPU-minutes."]}}